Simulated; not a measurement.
{"formula": "Ba2SrZr2O7", "space_group": "I4/mmm", "property": "band gap under pressure", "method": {"name": "r²SCAN, from cells of slightly less and more volume with the shape and atoms relaxed, at 0 K", "program": "dft", "known_error": "In our tests of r²SCAN on nine mostly stiff crystals without moments, the gap's dE/d ln V was on average 1.0 eV from the measured one and its dE/dP 7 meV per GPa, though a soft crystal's error per GPa can be many times that."}, "notes": ["The remaining notes are on the crystal's structure and ground state.", "The gap in r²SCAN is typically 20 to 30% too narrow, by our tests."], "caution": "Some of these results are doubtful; see the notes after them.", "structure": {"cell": {"a": 4.175, "c": 21.731}, "sites": [["Ba", "4e", 0, 0, 0.1855], ["Sr", "2a", 0, 0, 0], ["Zr", "4e", 0, 0, 0.4044], ["O", "2b", 0, 0, 0.5], ["O", "4e", 0, 0, 0.3072], ["O", "8g", 0, 0.5, 0.0933]], "relaxed_in": "r²SCAN", "starting_structure": "a calculated one from the Alexandria database"}, "values": {"gap_slope_with_pressure_meV_per_GPa": 15.6, "gap_slope_with_log_volume_eV": -2.04, "least_direct_gap_slope_with_log_volume_eV": -0.84, "hydrostatic_bulk_modulus_GPa": 131}, "ground_state": {"method": "r²SCAN", "program": "dft", "energy_above_hull_meV_per_atom": 42, "band_gap_eV": 3.81, "magnetic_order": "none"}, "notes_on_the_results": {"notes": ["With 2% less and more volume (steps of 0.02 in ln V), and the shape and atoms relaxed, the pressure changes by +2.74 and −2.48 GPa, which is a bulk modulus of 131 GPa. Each 1% of volume changes a by 0.31% and c by 0.38%.", "The r²SCAN gap changes by +40 meV when squeezed and by −42 meV when stretched, so dE/d ln V is −2.04 eV and dE/dP is 15.6 meV per GPa.", "The least direct gap changes by +14 meV when squeezed and by −19 meV when stretched, so its dE/d ln V is −0.84 eV and its dE/dP is 6.4 meV per GPa.", "A slope of under 1 eV in the volume is within the method's error, so even its sign is unsure."]}, "run_times": {"this_property": ["r²SCAN relaxation in a fixed cell, 5 runs (12 atoms, 243 k-points): from 8 s (2 steps) to 12 s (5 steps) on 16 vCPUs (AMD EPYC), summing to 51 s.", "r²SCAN single point with band energies, 3 runs (12 atoms, 64 k-points, bands at 27 k-points): 9 to 10 s each on 4 vCPUs (AMD EPYC), summing to 28 s.", "Together these used 15 vCPU-minutes."]}}